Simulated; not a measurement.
{"formula": "SrZnOTe", "space_group": "P6_3mc", "property": "spin–orbit splittings at the band edges", "method": {"name": "r²SCAN with spin–orbit coupling", "program": "dft", "known_error": "In our tests on 11 semiconductors with no atom heavier than tellurium, r²SCAN's split-off energies were typically 5% under the measured ones (in Carrier and Wei, arXiv:cond-mat/0403409), while its gaps are usually too narrow, and its spin splittings have had only one test against measurement (Sakano et al., arXiv:1205.3005)."}, "notes": ["The bands, and so the gap, were made self-consistent with spin–orbit coupling, with no atom moved.", "The remaining notes are on the crystal's structure and ground state.", "The gap of an oxide of Zn, Cd, In or tetravalent Sn in r²SCAN is often half the real one.", "With spin–orbit coupling a gap in r²SCAN is usually too narrow, so it needn't be nearer the real one than the gap without."], "structure": {"cell": {"a": 4.185, "c": 12.374}, "sites": [["Sr", "2b", "1/3", "2/3", 0], ["Zn", "2a", 0, 0, 0.1993], ["O", "2a", 0, 0, 0.0463], ["Te", "2b", "1/3", "2/3", 0.2878]], "relaxed_in": "r²SCAN", "starting_structure": "a calculated one, made by putting other elements into a structure from the Materials Project or the Crystallography Open Database and relaxing it with the learned potential PET-OMat"}, "values": {"r²SCAN_gap_without_the_coupling_eV": 2.48, "r²SCAN_gap_with_the_coupling_eV": 2.23, "valence_top_at": "Γ", "conduction_bottom_at": "Γ", "valence_spin_splitting_meV": 0, "valence_spin_splitting_coefficient_α_eV_Å": "under 0.05", "conduction_spin_splitting_meV": 0, "conduction_spin_splitting_coefficient_α_eV_Å": 0.24}, "ground_state": {"method": "r²SCAN", "program": "dft", "energy_above_hull_meV_per_atom": 12, "magnetic_order": "none"}, "notes_on_the_results": {"notes": ["Without the coupling, neither edge is a threefold level that lies clear of the other bands, so no split-off energy is given.", "Spins at the valence edge: the band's two branches lie within 1 meV of each other. Near Γ they have no splitting that is linear in k, or one with a coefficient under 0.05 eV Å.", "Spins at the conduction edge: the band's two branches lie within 1 meV of each other. Near Γ they part by 2αk, with a linear coefficient α of 0.24 eV Å across [0 0 1] and next to nothing along it. The spins circle round the point at right angles to k, in Rashba's pattern. Their component along any one axis makes up at most 50% of their squared length, with each direction of k weighted by its splitting squared. Rashba's pattern makes up 100% of the spins' squared length, with the same weights."]}, "run_times": {"this_property": ["r²SCAN+SOC single point with band energies (8 atoms, 72 k-points, with a search for the band edges over many further k-points): 20 s on 16 vCPUs (AMD EPYC)."]}}